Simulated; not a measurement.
{"formula": "CoPd3Zn4", "space_group": "P4/mmm", "property": "magnetic ground state among collinear orders", "method": {"name": "r²SCAN", "program": "dft", "known_error": "On metals of V to Ni other than oxides and halides in our tests, it told rightly whether a magnet has a net moment or is an antiferromagnet in 82 of 96, made strong magnets' net moments 14% too large on average, and gave moments to 13 of 22 that have no magnetic order. Its competing phases and elements may have used any of our builds. Put on one zero, their energies agreed within 0.13 meV per atom in nine of ten, but about one magnetic run in fifty ended in another state."}, "notes": ["The moments are spins alone, and a site's is that within a sphere whose radius is about 0.4 of its atom's shortest bond.", "r²SCAN puts the magnetic metals Cr, Fe and Co too low in energy beside many of their compounds, so one that has been made can seem unstable, most of all where that element is among its competing phases.", "Plain r²SCAN's moments in the antiferromagnetic metals that we tested were about right where the measured ones are large, but 1 to 2 μB too high where those are about 2 μB or less. Plain r²SCAN also gives moments, small or large, to many metals that have no magnetic order."], "caution": "Some of these results are doubtful; see the notes after them.", "structure": {"cell": {"a": 2.879, "c": 13.052}, "sites": [["Co", "1a", 0, 0, 0], ["Pd", "1b", 0, 0, 0.5], ["Pd", "2g", 0, 0, 0.244], ["Zn", "2h", 0.5, 0.5, 0.1168], ["Zn", "2h", 0.5, 0.5, 0.3718]], "relaxed_in": "r²SCAN", "starting_structure": "a calculated one from the Alexandria database"}, "values": {"magnetic_order": "antiferromagnetic", "kind_of_order_is_decided_in_this_method": true, "net_moment_μB_per_formula_unit": 0.0, "site_moments_μB": {"Co": [1.7, -1.7]}, "list_of_orders": [{"order": "spins opposed in none of the Co–Co pairs at 2.87 Å and half at 13.12 Å", "energy_meV_per_magnetic_atom": -4.4}, {"order": "the ground state's order (spins opposed in none of the Co–Co pairs at 2.87 Å and all at 13.12 Å)", "energy_meV_per_magnetic_atom": -2.0}, {"order": "parallel spins", "energy_meV_per_magnetic_atom": 0}, {"order": "spins opposed in 1/4 of the Co–Co pairs at 2.87 Å and all at 13.12 Å", "energy_meV_per_magnetic_atom": 27}, {"order": "spins opposed in all of the Co–Co pairs at 2.87 Å and all at 13.12 Å", "energy_meV_per_magnetic_atom": 60}]}, "ground_state": {"method": "r²SCAN", "program": "dft", "energy_above_hull_meV_per_atom": 43}, "notes_on_the_results": {"notes": ["By their coarse meshes of k-points, the list's energies can be several meV off.", "Spins are parallel out to 12.88 Å, and opposed in all of the Co–Co pairs at 13.05 Å and in all at 13.37 Å. The spins form alternating (001) layers, 13.1 Å apart.", "This is the lowest state found from 11 collinear starts. The list's distances and energies, per Co, are from rougher runs with fewer k-points, on the structure relaxed from parallel spins. With the two compared states relaxed and with the full k-points, this state lies 5.2 meV per Co below parallel spins. The order that is lowest in the list ends 4.5 meV per Co above this one. The list leaves out further states, from +28 up."]}}